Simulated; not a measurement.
{"property": "adsorption energy", "adsorbate": "AlMe2Cl", "adsorbate_name": "chlorodimethylaluminium", "adsorbate_formula": "C2H6AlCl", "surface": "bare α-MoO₃(010)", "series": ["Adsorption of the methylaluminium chlorides on bare α-MoO₃(010), changing the number of Cl", "Adsorption of compounds of Al on bare α-MoO₃(010), changing the ligands", "Adsorption of AlMe2Cl on bare oxides, changing the oxide"], "definition": "The energy of the slab with one adsorbate, less those of the relaxed clean slab and the free adsorbate, so that a negative one means binding. It has no zero-point, thermal or spin–orbit term.", "method": "Plane-wave PAW DFT, with a dipole correction and Gaussian smearing of 0.01 eV, extrapolated to none. r²SCAN+rVV10 relaxed the slabs at a cutoff of 570 eV with a shifted 2×2 mesh. rev-vdW-DF2, RPBE-D3 and HSE06-D3 are self-consistent single points on those structures, at 510 eV. D3 is the dftd3 library's, with zero damping for RPBE and Becke–Johnson damping for HSE06. The free adsorbate is in a box, at Γ, relaxed from a conformer that the learned potential OrbMol chose. The DFT code's cutoffs are the middle of a smooth edge, and its single points have its search for lower electronic states. The slab's runs have no spin, and that with the adsorbate was tested for a magnetic state. This state may have a partly filled band, so it and the clean slab also had single points with a shifted 4×4 mesh. Those move its energy in r²SCAN+rVV10 only by 0.00 eV, and the first mesh's values are kept.", "slab": "The slab was cut from the bulk crystal, with one double layer of octahedra, of which the lower Mo and two in three of their O are held. Its cell has 54 O and 18 Mo, and one adsorbate on one side, which is 0.77 per nm².", "search": "The learned potential PET-MAD with D3 and another learned potential proposed poses from 240 starts and 48 further moves. DFT took a few steps in 10 trials, and went on to relax 4. The search was for the whole molecule, and didn't look for its reactions, whose products may lie much lower. Starts were put in contact, so a barrier may lie between the gas and a structure here.", "known_errors": "Against 25 measured energies of small molecules on bare MgO, TiO₂ and ZnO, r²SCAN+rVV10 passed our check. It missed them by 0.12 eV on average (20% of their mean), always binding too strongly, and changes between like cases by 0.08 eV (23%). The other methods' errors in the energies were 9% in rev-vdW-DF2, 17% in RPBE-D3, 24% in HSE06-D3 and 19% in ωB97M-V. None of those adsorbates had Al or Cl, so this case counts as unchecked. In 76 adsorptions of molecules on silicon and, less often, its oxide and nitride, mostly weak ones, the mean differences from our values corrected to CCSD(T) were 8% (0.05 eV) for r²SCAN+rVV10, 10% for rev-vdW-DF2, 12% for ωB97M-V, 15% for RPBE-D3 and 17% for HSE06-D3. In 70 random cases, two searches that were at least as thorough as this one differed by over 0.05 eV in five (by up to 1.2 eV, or about 50%), and in a sixth only one of them found a minimum with the molecule whole. So a lower structure is missed in a few per cent or more. In 25 cases, 1.3 to 2 times the area moved the energy by 0.02 eV on average (1%), and 0.19 at most. In 27 cases on nine crystalline faces, a slab half as thick again moved it by 0.01 eV on average (1%) and 0.08 at most, but on rutile TiO₂(110) the thickness moved it by up to 0.3 eV (12%).", "notes": ["The face's indices are those of the setting Pbnm. The slab is one sheet, which is too thin for a step that removes Mo.", "The energies count from a single molecule, but its vapour can be largely dimers or larger clusters, from which it would bind less strongly."], "doubts": ["Some of these results are doubtful; see the notes after them."], "adsorption_energy_eV": {"r²SCAN+rVV10": -0.91, "rev-vdW-DF2": -0.78, "RPBE-D3": -0.7, "HSE06-D3": -0.82}, "agreement": "The 4 functionals agree on the sign. They span 0.21 eV, or 23% of r²SCAN+rVV10's value.", "the_same_from_half_of_[AlMe2Cl]2_eV": {"r²SCAN+rVV10": -0.19, "rev-vdW-DF2": -0.14, "RPBE-D3": -0.13, "HSE06-D3": -0.12}, "lower_product_from_another_start": {"about": "So in r²SCAN+rVV10 the whole adsorbate is at best metastable. The barrier to this wasn't calculated and may be high, and other products may lie lower.", "mesh": "This state may have a partly filled band, so it and the clean slab also had single points with a shifted 4×4 mesh. Those raise its energy in r²SCAN+rVV10 by 0.08 eV (3% of the first value), and give the values here.", "binding": "Its Al is bonded to 2 O of the surface. It has rearranged. Within the adsorbate 1 Al–C bond opened and 1 C–C bond formed.", "energy_from_the_same_zero_eV": {"r²SCAN+rVV10": -2.91, "rev-vdW-DF2": -2.81, "RPBE-D3": -2.31, "HSE06-D3": null}, "why_null": {"HSE06-D3": "It was run only on the first mesh, which is too coarse for this state."}, "the_same_on_the_first_mesh_which_is_too_coarse_eV": {"r²SCAN+rVV10": -2.98, "rev-vdW-DF2": -2.88, "RPBE-D3": -2.38, "HSE06-D3": -2.53}}, "log10_of_the_desorption_rate_per_s": {"about": "Only an estimate, which takes the binding energy for the barrier. Its prefactor of 1e16 per second is assumed, and could be off by two or three powers of ten. Each 0.1 eV of error in the energy is about another, and r²SCAN+rVV10 mostly binds too strongly, so the true rate is probably higher, and may lie outside the range. A reaction may come first.", "150 °C": {"r²SCAN+rVV10": 5, "range_over_the_functionals": [5, 8]}, "300 °C": {"r²SCAN+rVV10": 8, "range_over_the_functionals": [8, 10]}}, "in_r²SCAN+rVV10": {"geometry": {"about": "A bond here is a distance within 0.4 Å of the sum of two covalent radii, or 0.3 Å with H.", "binding": "Its Al is bonded to 1 O of the surface.", "bonds_to_the_surface": {"adsorbate Al (which had bonds to 2 C and 1 Cl) to surface O (which had bonds to 1 Mo)": {"ang": [1.91], "bond_index_ICOBI": [0.42]}}, "height_of_its_lowest_Cl_over_the_outermost_O_ang": 1.43, "its_most_changed_bonds_free_and_adsorbed_ang": {"Al–Cl": [[2.112, 2.16]], "Al–C": [[1.937, 1.961], [1.937, 1.959]]}, "angles_free_and_adsorbed_deg": {"at its bonded Al": [[116.4, 116.5, 127.1], [113.9, 114.0, 123.2]]}, "largest_move_in_the_slab_but_for_H_ang": {"O": 0.12}, "shortest_distance_to_its_periodic_images_ang": 7.19}, "parts_of_the_energy_eV": {"straining_the_slab": 0.14, "straining_the_adsorbate": 0.2, "joining_the_two_in_those_shapes": -1.25}, "rVV10's_term_within_the_whole_eV": -0.31, "bader_charges_e": {"net_on_the_adsorbate's_atoms": 0.23, "at_its_closest_bonds_before_and_after": {"adsorbate Al (which had bonds to 2 C and 1 Cl)": [2.36, 2.42], "surface O (which had bonds to 1 Mo)": [-0.7, -1.0]}}, "dipole_of_the_free_adsorbate_debye": 2.09, "shift_of_the_vacuum_level_on_adsorption_eV": 0.14, "structure": {"about": "In Å, from the slab's nearest atom, with z along the outward normal.", "cell_ang": [[11.036, 0.0, 0.0], [0.0, 11.71, 0.0], [0.0, 0.0, 27.0]], "adsorbate": ["Al -0.33 -0.48 1.82", "C 1.41 -1.21 2.35", "H 1.74 -2.00 1.67", "H 1.33 -1.65 3.35", "H 2.19 -0.44 2.39", "C -1.05 1.19 2.53", "H -0.32 2.00 2.48", "H -1.34 1.06 3.58", "H -1.94 1.50 1.98", "Cl -1.83 -1.99 1.43"], "nearest_atoms_of_the_slab": ["O 0.00 0.00 0.00", "O 3.66 -0.01 0.00", "O -3.78 0.07 0.02", "O 0.09 -3.98 0.00", "O -3.78 -3.98 0.00", "O -0.02 3.87 -0.02", "O 3.66 -3.92 -0.01", "O -3.69 3.86 -0.01", "Mo -0.02 0.14 -1.71", "O 0.00 -2.02 -1.84", "O -3.70 -2.02 -1.83"]}}, "orbital_levels_from_the_vacuum_eV": {"about": "A thin slab's edges differ from a thick crystal's, and may be those of either face. An empty level within 1.2 eV of the vacuum is left out.", "r²SCAN+rVV10": {"clean_slab_over_the_whole_zone": {"highest_filled": -8.9, "lowest_empty": -6.58}, "free_adsorbate": {"highest_filled": -6.88}, "clean_slab_on_the_mesh": {"highest_filled": -9.01, "lowest_empty": -6.4}, "with_the_adsorbate_on_the_mesh": {"highest_filled": -6.79, "lowest_empty": -6.53, "shares_of_those_on_the_adsorbate": [0.9, 0.01]}}, "HSE06": {"clean_slab_over_the_whole_zone": {"highest_filled": -9.62, "lowest_empty": -6.35}, "free_adsorbate": {"highest_filled": -7.51}, "clean_slab_on_the_mesh": {"highest_filled": -9.74, "lowest_empty": -6.15}, "with_the_adsorbate_on_the_mesh": {"highest_filled": -7.24, "lowest_empty": -6.51, "shares_of_those_on_the_adsorbate": [0.94, 0.0]}}}, "notes_on_the_results": {"doubts": ["With the adsorbate the slab has little or no gap in r²SCAN+rVV10, so the energy may depend more than usual on the cell, the mesh and the functional.", "In the product from another start the highest filled level lies on the slab, and in HSE06 is 2.9 eV above that of the clean one, when both are counted from the vacuum on the slab's far side. That is close to the clean one's gap on the relaxations' mesh (3.6 eV), given that a transfer of charge also shifts the bands. So electrons have probably gone into the slab's conduction band. That energy may then depend more than usual on the coverage and the functional, and a self-trapped state, which could be lower, wasn't searched for."]}, "runs_below": "They are those on the slab with its adsorbate, and any that ran out of memory. The references' had like inputs, and are left out with their warnings. The first steps were stopped after six on purpose, which the DFT code can call a failure.", "run_times": ["relaxations with a learned potential, and not DFT (82 atoms): 44 s on one shared H100.", "search for poses with the learned potential PET-MAD-S 1.6.0 and D3 (82 atoms): 1,032 s on 16 vCPUs (AMD EPYC).", "r²SCAN+rVV10 first steps from several poses in the DFT code, 3 runs (82 atoms): 263 to 960 s each on 8 vCPUs (AMD EPYC).", "r²SCAN+rVV10 relaxation, 3 runs (82 atoms): 74 to 758 s each on 8 vCPUs (AMD EPYC, Intel Xeon).", "r²SCAN+rVV10 single point, 3 runs (82 atoms): 871 to 1,458 s each on 8 vCPUs (AMD EPYC, Intel Xeon).", "rev-vdW-DF2 and RPBE single points, 2 runs (82 atoms): 108 to 300 s each on 8 vCPUs (AMD EPYC, Intel Xeon).", "HSE06 single point, 2 runs (82 atoms): 23 s each on one H200.", "ωB97M-V single point (82 atoms): 71 s on one H200.", "run in the DFT code that needed more memory: 62 s on 8 vCPUs (AMD EPYC).", "r²SCAN+rVV10 single point, 2 runs (82 atoms): 226 to 289 s each on 16 vCPUs (AMD EPYC, Intel Xeon).", "rev-vdW-DF2 single point (82 atoms): 90 s on 16 vCPUs (AMD EPYC).", "RPBE single point (82 atoms): 83 s on 16 vCPUs (Intel Xeon)."]}